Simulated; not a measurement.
{"material": "amorphous Sb₁₃Te₄₉S₃₈", "family": "selector and phase-change alloys", "design": {"base": "Te", "second": "Sb", "second_percent": 13, "third": "S", "third_percent": 38, "fourth": null, "fourth_percent": 0}, "nominal_atomic_percent": {"S": 38.0, "Sb": 13.0, "Te": 49.0}, "method": "One cell of this glass. A learned potential (a NEP) made a melt of about 100 atoms at 1400 K. The DFT code then cooled it on r²SCAN+rVV10's own forces, from 1200 to 300 K at 14 K/ps under 0.3 GPa, at Γ, with large-core PAW datasets, a cutoff of 300 eV, a smearing of 0.15 eV, steps of 7 fs and a loose convergence of the electrons. It then relaxed the atoms and the volume at 0 K, with its usual datasets. One cell's values scatter about the glass's. The load was chosen to bring six trial glasses near their measured densities when a learned potential cooled them. So fast a quench leaves more disorder than a real glass has, and the composition may really crystallise or unmix. The DFT code calculated the cells in r²SCAN+rVV10 at Γ, without spin. A cell counts as relaxed if no force is over 0.15 eV/Å. A learned potential proposes how the ions follow a strain or a field, and directions in which it slides are pinned. That can leave one cell's modulus a fifth too high. The moduli are Voigt's averages, an upper bound. Neighbours are counted within 0.4 Å of the sum of their covalent radii but not across four-membered rings, and their means are over the atoms. The mean bond length averages each kind of bond's median. The formation energy is from the elements' crystals, in the same build and at the same cutoff but on their own k-meshes, with no correction. The electrons' responses are plain r²SCAN's. ε∞ and the Born charges are by perturbation theory, on a shifted 2×2×2 mesh. The spectrum is the DFT code's, of independent electrons on a 2×2×2 mesh, with the empty bands raised by HSE06's shift. Tauc's line is fitted where α is 100,000 to 400,000 per cm. The index is at 1550 nm, from that spectrum alone. The index leaves out the defects' absorption, below the Tauc gap or under 0.25 eV in r²SCAN. From that cut up to the foot of the range of Tauc's fit, or to 0.2 eV above the cut if that is higher, ε₂ is capped by a curve of Tauc's form, (1 − cut/E)², which is scaled to meet the spectrum there, so that ε₂ falls to zero with no step. That shape is a choice. The cut, and the share of ε₂ that the cap keeps, are the whole glass's. A nearly gapless cell's index can be a fifth from the others'. In plain r²SCAN this cell's gap is 0.34 eV at Γ, but 0.21 eV on the spectrum's mesh, so a gap at Γ overstates its band gap.", "check_against_measurements": "None of these values has been checked against measurements.", "atoms_in_the_cell": {"S": 37, "Sb": 12, "Te": 48}, "density_g_per_cm3": 4.706, "youngs_modulus_gpa": null, "mean_coordination": 2.124, "mean_bond_length_angstrom": 2.571, "formation_energy_ev_per_atom": 0.031, "refractive_index": 3.574, "tauc_gap_ev": 0.754, "bulk_modulus_gpa": null, "shear_modulus_gpa": null, "hse06_gap_between_levels_at_gamma_ev": 0.485, "failures": ["It gave no response to a field. Its gap in r²SCAN is under 0.25 eV, at Γ or on a 2×2×2 mesh, which is too narrow for a response to a field."], "structure_relaxed_by_dft": {"cubic_cell_side_angstrom": 14.574, "positions_angstrom": {"S": [[11.756, 0.233, 1.375], [11.848, 3.203, 13.472], [9.731, 3.278, 1.764], [10.145, 7.349, 14.517], [2.941, 8.32, 3.775], [9.342, 1.436, 7.991], [0.462, 10.402, 12.618], [9.995, 14.147, 7.455], [11.89, 1.709, 10.589], [12.187, 11.828, 2.875], [3.367, 10.356, 3.84], [5.148, 1.156, 5.385], [12.991, 7.721, 11.646], [1.18, 7.99, 2.809], [5.98, 4.066, 5.447], [4.343, 3.463, 2.47], [0.786, 11.198, 1.539], [2.027, 8.371, 9.222], [6.487, 6.74, 2.827], [4.969, 0.037, 2.048], [1.705, 7.224, 13.108], [8.409, 9.152, 11.987], [13.817, 4.918, 4.193], [6.607, 4.428, 9.036], [14.354, 13.899, 11.483], [3.871, 13.317, 7.353], [10.975, 12.703, 4.352], [13.212, 1.491, 9.041], [2.445, 4.209, 5.496], [13.596, 7.584, 0.664], [12.051, 9.83, 3.282], [3.678, 9.333, 0.152], [2.353, 13.835, 3.917], [0.127, 1.233, 0.008], [9.328, 13.577, 3.535], [0.931, 4.642, 0.964], [7.728, 8.072, 8.755]], "Sb": [[14.118, 6.097, 13.317], [3.215, 11.297, 1.499], [13.754, 2.119, 12.317], [12.157, 2.712, 1.258], [2.642, 7.024, 0.82], [12.684, 9.697, 12.983], [4.606, 13.419, 4.943], [13.527, 3.784, 8.098], [7.312, 5.587, 6.922], [6.105, 1.94, 3.219], [7.57, 6.974, 11.013], [4.468, 5.4, 4.057]], "Te": [[11.661, 6.455, 1.583], [0.737, 4.758, 10.123], [1.936, 2.786, 14.422], [6.828, 13.535, 0.842], [5.093, 7.471, 6.735], [11.258, 6.646, 7.729], [8.921, 2.684, 5.943], [1.763, 9.782, 7.222], [3.363, 14.058, 13.324], [1.075, 6.036, 6.183], [4.724, 5.521, 13.461], [6.487, 9.439, 5.163], [11.258, 4.542, 9.599], [11.771, 13.708, 13.818], [13.767, 10.54, 9.198], [1.222, 1.544, 6.749], [9.274, 12.403, 13.436], [13.702, 9.264, 5.038], [0.189, 2.745, 4.239], [11.258, 4.199, 5.242], [4.34, 11.06, 7.982], [11.696, 11.449, 10.828], [10.069, 8.554, 9.315], [0.526, 12.379, 13.99], [2.757, 6.14, 8.551], [6.599, 10.489, 12.793], [14.021, 14.025, 6.606], [8.185, 12.727, 6.655], [6.559, 9.197, 0.746], [3.466, 12.395, 11.131], [7.404, 5.751, 14.109], [4.783, 7.37, 11.392], [0.887, 12.257, 4.952], [8.972, 14.443, 11.544], [7.3, 11.67, 9.044], [8.379, 3.7, 12.569], [5.254, 1.482, 12.597], [12.264, 10.922, 6.917], [8.633, 6.244, 3.635], [12.158, 1.629, 4.734], [9.349, 9.432, 1.048], [3.388, 2.838, 10.897], [1.2, 13.371, 9.737], [4.733, 2.94, 8.522], [9.009, 8.63, 5.281], [8.519, 1.974, 0.17], [7.757, 11.767, 2.735], [6.445, 13.985, 10.509]]}}, "notes_on_the_results": {"why_null": "Values of youngs_modulus_gpa, bulk_modulus_gpa and shear_modulus_gpa that aren't known to be sound are left out."}, "run_times": ["melt and quench on a learned NEP in LAMMPS, and an anneal on PET-MAD-S 1.6, of which only 4 hot melts are used here, 6 runs (97 to 103 atoms): 1,410 to 1,556 s each on 4 vCPUs (AMD EPYC).", "r²SCAN+rVV10 dynamics in the DFT code, for one of a quench's four stages, 16 runs (97 to 103 atoms): 243 to 414 s each on one H100.", "r²SCAN+rVV10 relaxation, 4 runs (97 to 103 atoms): 110 to 148 s each on 8 vCPUs (AMD EPYC, Intel Xeon).", "r²SCAN optical spectrum and HSE06 levels in the DFT code, 4 runs (97 to 103 atoms): 110 to 342 s each on 16 vCPUs (AMD EPYC, Intel Xeon).", "r²SCAN+rVV10 elastic constants in the DFT code, with the ions' moves proposed by the learned potential PET-MAD-S 1.6, 4 runs (97 to 103 atoms): 241 to 528 s each on 16 vCPUs (AMD EPYC, Intel Xeon).", "r²SCAN response to a field in the DFT code, 2 runs (97 to 103 atoms): 28 to 33 s each on one H100.", "r²SCAN+rVV10 force constants in the DFT code, along moves proposed by the learned potential PET-MAD-S 1.6, 2 runs (97 to 103 atoms): 198 to 262 s each on 16 vCPUs (AMD EPYC, Intel Xeon)."]}